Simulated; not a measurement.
{"formula": "HfSnO4", "space_group": "Cmmm", "property": "point defect", "of": {"defect": "N on O's site", "site": ["O", "4i", 0, 0.3062, 0]}, "method": {"name": "r²SCAN supercell at one k-point, searched from several starting structures in PBEsol, relaxed in VASP, given its energies by single points in our DFT code, corrected for its size, and set against HSE06's band edges", "program": "VASP 6.6.1 for the supercells' structures, with our DFT code for their energies, our DFT code for the band edges and the permittivity, and pydefect 0.10.1 for the correction", "known_error": "Twenty-four acceptors' levels were 0.26 eV from measured ones on average, and mostly too deep; formation energies were 0.5 eV off for Schottky and Frenkel pairs, nearly all in halides, and a like calculation of neutral oxygen vacancies was 0.8 eV off. All those tests but the oxygen vacancies' had VASP's energies for the supercells, and not our DFT code's. The cells weren't relaxed again in our DFT code, which would usually change the energies only slightly. A capture's relaxation and emission peak are more sensitive to that."}, "notes": ["Charges from +1 to −1 were calculated, in a supercell of 72 atoms whose images lie 9.6 Å apart. There, at one mean-value k-point, away from Γ, VASP relaxed nine defect structures with PBEsol, and then, with r²SCAN, the best at each charge that the defect held. A relaxation stops, often at its first step in the second functional, once it is predicted to gain under 4 meV more in the first or 8 meV in the second, and that gain is counted. One that runs out of steps may have up to 50 meV left. The size correction (after Kumagai and Oba) uses a static permittivity of 14.2 to 17.7 by axis. Of two sites it is on the one that is lowest at a charge of −1, by 0.16 eV in PBEsol. Its other charges were started only there, and on another site its levels may differ.", "N₂ and O₂ are taken as no richer than at 1000 K and 1 bar, and all else is at 0 K.", "The remaining notes are on the crystal's structure and ground state.", "The gap in r²SCAN is typically 20 to 30% too narrow, by our tests."], "caution": "Some of these results are doubtful; see the notes after them.", "structure": {"cell": {"a": 6.779, "b": 6.831, "c": 3.201}, "sites": [["Hf", "2a", 0, 0, 0], ["Sn", "2c", 0.5, 0, 0.5], ["O", "4h", 0.1957, 0, 0.5], ["O", "4i", 0, 0.3062, 0]], "relaxed_in": "r²SCAN", "starting_structure": "a calculated one, made by putting other elements into a structure from the Materials Project or the Crystallography Open Database and relaxing it with the learned potential PET-OMat"}, "values": {"host_band_gap_eV": 4.12, "stable_charges": [0, -1], "further_charges_may_be_stable": true, "transition_levels": [{"charges": "0/-1", "above_valence_band_eV": 2.34, "below_conduction_band_eV": 1.77}], "formation_energy_with_fermi_level_at_valence_band_top_eV": {"0": 3.03, "-1": 5.38}, "formation_energy_with_fermi_level_in_mid_gap_eV": 3.03, "growth_for_these_energies": {"favours_the_defect": "most", "chemical_potentials_from_elements_at_0_K_eV": {"N": -1.03, "O": -2.8}, "in_equilibrium_with": ["the phases into which the crystal would decompose, in its place", "N₂ gas at 1000 K and 1 bar", "elemental Sn", "solid SnO₂ from the Materials Project"]}, "unpaired_electrons": {"0": 1, "-1": 0}, "capture_of_a_carrier": {"charge_before": -1, "captures": "hole", "zero_phonon_line_eV": 2.34, "relaxation_energy_eV": null, "mean_phonon_energy_meV": null, "huang_rhys_factor": null, "classical_barrier_to_nonradiative_capture_eV": null, "emission_peak_if_radiative_eV": null, "emission_width_at_300_K_eV": null}}, "ground_state": {"method": "r²SCAN", "program": "our DFT code", "energy_above_hull_meV_per_atom": 26, "magnetic_order": "none"}, "notes_on_the_results": {"notes": ["Aligned by the mean electrostatic potential, HSE06's valence-band top lies 0.79 eV below r²SCAN's, and its conduction-band bottom 0.29 eV above r²SCAN's, whose gap is 3.04 eV with the supercell's settings. These values leave out spin–orbit coupling, which hardly changes the ground state's gap. Unless it is said below, a deep level stays put while those edges move, so its depth changes by that edge's shift.", "The formation energies and levels are from single points in our DFT code with r²SCAN, at the same k-point, on the structures that VASP relaxed: the perfect cell's and the defect's at charges of +1, 0 and −1. The elements' energies are our DFT code's too, as the chemical potentials are. The structures, the spins, the orbitals that decide which states count and the relaxation that follows a capture are VASP's. So are r²SCAN's own gap and band edges above, and the energy by which the perfect crystal traps a carrier, which therefore compares only roughly with the energies here.", "At a charge of −1, it has 1 Hf at 2.02 Å and 2 Sn at 2.04 Å, where O had 2 Sn at 2.08 Å and 1 Hf at 2.09 Å. At a charge of 0, with one unpaired electron and 77% of the atoms' spin on one N, it has 2 Sn at 2.11 Å and 1 Hf at 2.17 Å, where O had 2 Sn at 2.08 Å and 1 Hf at 2.09 Å. At a charge of +1, it has 2 Sn at 2.13 Å and 1 Hf at 2.18 Å, where O had 2 Sn at 2.08 Å and 1 Hf at 2.09 Å.", "These energies put the crystal 26 meV per atom above its competing phases of other formulas, which is within the functional's error, so it is taken as level with them, which narrows the chemical potentials' range or fixes them.", "At a charge of −1 the defect can capture a hole from the valence-band top, which frees 2.34 eV. The energy that the atoms then give to phonons is too sensitive to the small forces that were left on the initial structure, so it isn't given, and nor is what follows from it. Any error in HSE06's gap passes into these energies. The hole is taken from its band's edge, though by this method it first traps itself in this crystal, by 0.29 eV, which would lower the zero-phonon line by as much.", "At a charge of +1, but for the move of the valence-band top to HSE06's, holes are bound hardly more deeply than in the perfect crystal, if at all, and may lie on the host. So that charge isn't counted. Whether a charge more positive than 0 is stable isn't known, since that turns on an energy that this method can't give.", "These numbers aren't settled, and are only for information. With the Fermi level at the valence-band top, the formation energy came out at 2.92 eV at a charge of +1. Counted from the valence-band top, the runs put the level (+1/0) at 0.11 eV.", "Only the nearest neighbours are listed, so longer bonds may be left out. HSE06 often makes so wide a gap too narrow, by a few tenths of an eV or, in the widest, by over 2 eV, so levels may lie further from one edge or both than is given, and one just inside the true gap may be missed. The edges' error also passes into the formation energies of charged states, and of those with a shallow or localised carrier."]}, "run_times": {"this_property": ["Our DFT code, r²SCAN single point, 5 runs: from 15 s (6 atoms, 128 k-points) to 56 s (72 atoms, 1 k-point, spin-polarised) on 4 vCPUs, summing to 2.6 min.", "Our DFT code, HSE06 single point (6 atoms, 64 k-points): 5 s on 16 vCPUs (AMD EPYC).", "Our DFT code, r²SCAN single point with band energies (6 atoms, 250 k-points, bands at 4 k-points): 7 s on 4 vCPUs (Intel Xeon Platinum 8488C).", "Our DFT code, r²SCAN DFPT Γ-point phonons, permittivity and Born charges with their ground state (6 atoms, 128 k-points, further k-points of its own for the field's response): 26 s on 4 vCPUs (Intel Xeon 6975P-C).", "pydefect, finite-size charge corrections, 10 runs: 2 to 4 s each on 4 vCPUs, summing to 24 s.", "Its runs, timed or not, include those on the perfect crystal, and any on an element, but not those behind its hull of competing phases."]}}